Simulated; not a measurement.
{"formula": "Zn4P6ON12", "space_group": "I-43m", "property": "point defect", "of": {"defect": "interstitial H"}, "method": {"name": "DD-RSH-CAM supercell at one k-point, with the atoms held where r²SCAN left them after a search in PBEsol, and corrected for its size", "program": "VASP 6.6.1, with our DFT code for the band gap and the permittivities, and pydefect 0.10.1 for the correction", "known_error": "Hydrogen's levels were 0.13 eV from measured ones on average in eight semiconductors, though in wide gaps it came out deep where a shallow state is also seen."}, "notes": ["Charges from +1 to −1 were calculated, in a supercell of 92 atoms whose images lie 11.3 Å apart. There, at one mean-value k-point, away from Γ, VASP relaxed eleven defect structures with PBEsol, and then, with r²SCAN, the best at each charge that the defect held. A relaxation stops, often at its first step in the second functional, once it is predicted to gain under 4 meV more in the first or 8 meV in the second, and that gain is counted. One that runs out of steps may have up to 50 meV left. The size correction (after Kumagai and Oba) uses a static permittivity of 8.6.", "VASP then ran DD-RSH-CAM on four of the defect's structures and on the perfect cell, with the atoms held. Those are the states that were stable in r²SCAN or might become so, and the hybrid hasn't tested any other charge. The valence-band top is the perfect cell's highest level, moved by r²SCAN's step from its k-point to the true top, and the gap of 5.7 eV is DD-RSH-CAM's by our DFT code. DD-RSH-CAM's share of exact exchange falls from 100% at short range to 24% at long range, which is the inverse of the crystal's electronic permittivity, and is half way between at 0.3 Å.", "Only its likeliest places were calculated, so a lower one may have been missed. Only the nearest neighbours are listed, so longer bonds may be left out.", "In our tests on nine oxides of Zn, Cd or main-group metals, DD-RSH-CAM's gap was always wider than the measured one, by 0.7 eV on average. So this gap may be too wide, and levels may lie nearer one edge or both than is given.", "The remaining notes are on the crystal's structure and ground state.", "The gap in r²SCAN is typically 20 to 30% too narrow, by our tests."], "structure": {"cell": {"a": 8.023}, "sites": [["Zn", "8c", 0.1483, 0.1483, 0.1483], ["P", "12d", 0.25, 0.5, 0], ["O", "2a", 0, 0, 0], ["N", "24g", 0.1374, 0.1374, 0.4015]], "relaxed_in": "r²SCAN", "starting_structure": "a calculated one from the Materials Project"}, "values": {"host_band_gap_eV": 5.69, "stable_charges": [1, -1], "transition_levels": [{"charges": "+1/-1", "above_valence_band_eV": 3.92, "below_conduction_band_eV": 1.77}]}, "ground_state": {"method": "r²SCAN", "program": "our DFT code", "energy_above_hull_meV_per_atom": 0, "magnetic_order": "none"}, "notes_on_the_results": {"notes": ["As the Fermi level rises through the gap, the defect's charge goes from +1 to −1. (+1/−1) lies 3.92 eV above the valence-band top and 1.77 eV below the conduction-band bottom. It takes more than one electron at once (negative U), and there the charge 0 lies 0.77 eV higher.", "Counting from the valence-band top, the study from r²SCAN's energies, in HSE06's gap of 4.6 eV, has (+1/−1) at 3.08 eV. That puts (+1/−1) 1.56 eV below HSE06's conduction-band bottom.", "At a charge of +1, it has 1 N at 1.04 Å. At a charge of −1, it has 2 Zn at 1.80 Å and 1 O at 2.19 Å."]}, "run_times": {"this_property": ["Our DFT code, r²SCAN DFPT permittivity and Born charges with their ground state (23 atoms, 32 k-points, further k-points of its own for the field's response): 14 s on 16 vCPUs (AMD EPYC).", "Our DFT code, RPA@r²SCAN dielectric matrix at one q-point with its ground state (23 atoms, 2 k-points, 1,077 empty bands, 150 eV screening cutoff): 21 s on 16 vCPUs (AMD EPYC).", "Our DFT code, DD-RSH-CAM single point (23 atoms, 3×3×3 k-mesh): 20 s on 16 vCPUs (AMD EPYC).", "Our DFT code, DD-RSH-CAM's screened stand-in single point with band energies (23 atoms, 3×3×3 k-mesh, bands at 4 k-points): 66 s on 16 vCPUs (AMD EPYC).", "Our DFT code, r²SCAN single point (23 atoms, 32 k-points): 6 s on 4 vCPUs (Intel Xeon 6975P-C).", "Our DFT code, HSE06 single point with band energies (23 atoms, 3×3×3 k-mesh, bands at 4 k-points): 37 s on 16 vCPUs (AMD EPYC).", "Our DFT code, r²SCAN single point with band energies (23 atoms, 5×5×5 k-mesh, bands at 4 k-points): 12 s on 4 vCPUs (Intel Xeon 6975P-C).", "Our DFT code, r²SCAN DFPT Γ-point phonons, permittivity and Born charges with their ground state (23 atoms, 32 k-points, further k-points of its own for the field's response): 49 s on 16 vCPUs (AMD EPYC).", "pydefect, finite-size charge corrections, 20 runs: 2 to 4 s each on 4 vCPUs, summing to 47 s.", "Its runs, timed or not, include those on the perfect crystal, and the semilocal search for the defect's structures."]}}